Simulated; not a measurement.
{"formula": "HfTa4Nb3", "space_group": "P4/mmm", "property": "electric field gradients and quadrupole couplings", "method": {"name": "r²SCAN", "program": "dft", "known_error": "In our tests on 74 crystals, 83 quadrupole couplings of various elements lay typically 10% from the measured ones, and within 25% four times in five, though small ones can be far off."}, "notes": ["The gradients are for atoms at rest. Vzz is the tensor's principal value of largest size. A coupling is the size of eQVzz/h, for the isotope's tabulated quadrupole moment Q (Stone, IAEA, INDC(NDS)-0833, 2021). A site's number counts its element's sites in the structure's order.", "Spin–orbit coupling is left out, which can move the gradients at and beside Hf and Ta. In our tests it moved some heavy elements' by next to nothing, and Bi's in Bi₂Se₃ by over half."], "caution": "Some of these results are doubtful; see the notes after them.", "structure": {"cell": {"a": 4.693, "c": 6.729}, "sites": [["Hf", "1a", 0, 0, 0], ["Ta", "4i", 0, 0.5, 0.2616], ["Nb", "1b", 0, 0, 0.5], ["Nb", "1c", 0.5, 0.5, 0], ["Nb", "1d", 0.5, 0.5, 0.5]], "relaxed_in": "r²SCAN", "starting_structure": "a calculated one from the Alexandria database"}, "values": {"sites": {"Hf": {"Vzz_1e21_V_per_m2": -2.29, "asymmetry": 0.0, "isotope": "177Hf", "quadrupole_coupling_size_MHz": 186, "highest_NQR_line_MHz": 39.9}, "Ta": {"Vzz_1e21_V_per_m2": -5.05, "asymmetry": 0.4, "isotope": "181Ta", "quadrupole_coupling_size_MHz": 387, "highest_NQR_line_MHz": 81.6}, "Nb1": {"Vzz_1e21_V_per_m2": 3.14, "asymmetry": 0.0, "Vzz_axis": "along c", "isotope": "93Nb", "quadrupole_coupling_size_MHz": 24.3, "highest_NQR_line_MHz": 4.05}, "Nb2": {"Vzz_1e21_V_per_m2": -0.54, "asymmetry": 0.0, "Vzz_axis": "along c", "isotope": "93Nb", "quadrupole_coupling_size_MHz": 4.17, "highest_NQR_line_MHz": 0.695}, "Nb3": {"Vzz_1e21_V_per_m2": 0.82, "asymmetry": 0.0, "Vzz_axis": "along c", "isotope": "93Nb", "quadrupole_coupling_size_MHz": 6.37, "highest_NQR_line_MHz": 1.06}}}, "ground_state": {"method": "r²SCAN", "program": "dft", "energy_above_hull_meV_per_atom": 61, "magnetic_order": "none"}, "notes_on_the_results": {"notes": ["At Nb1, a coarser mesh of k-points changes the gradient by 5%.", "At Nb2, a coarser mesh of k-points changes the gradient by 8%.", "At Nb3, a coarser mesh of k-points changes the gradient by 15%.", "By Löwdin's projections, Nb1's d orbitals hold 4.45 electrons, and dxy + dx²−y² − (dxz + dyz)/2 − dz² is +0.06, with z along the axis of Vzz; Nb2's d orbitals hold 4.36 electrons, and dxy + dx²−y² − (dxz + dyz)/2 − dz² is −0.02, with z along the axis of Vzz; Nb3's d orbitals hold 4.46 electrons, and dxy + dx²−y² − (dxz + dyz)/2 − dz² is +0.03, with z along the axis of Vzz. These counts move charge from anions to cations, so they compare only between sites with like neighbours, and to about 0.03 electron. A positive imbalance makes Vzz more positive, but uneven p orbitals, which aren't counted, often outweigh it.", "At Hf and Ta, a coarser mesh of k-points may change the gradient by up to a quarter, or by 0.04 × 10²¹ V/m² where it is small."]}, "run_times": {"this_property": ["r²SCAN single point with electric field gradients (8 atoms, 2,592 k-points): 16 s on 16 vCPUs (AMD EPYC).", "r²SCAN single point with electric field gradients (8 atoms, 1,280 k-points): 29 s on 4 vCPUs (AMD EPYC).", "r²SCAN single point (8 atoms, 576 k-points): 25 s on 4 vCPUs (AMD EPYC).", "Together these used 7.9 vCPU-minutes."]}}